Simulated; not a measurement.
{"formula": "Cr2AlC", "space_group": "P6_3/mmc", "property": "sound speeds, the Debye temperature, and rough estimates of the thermal conductivity", "method": {"name": "Christoffel's equation for sound, starting from the crystal as relaxed in revPBE", "program": "dft", "run_in": "revPBE", "by_quantity": ["Debye temperature, longitudinal speed of sound, transverse speed of sound: revPBE, from the elastic constants"], "in_general": "The elastic constants, from strained cells in the ground state's own method, give the speeds and the Debye temperature. Cahill's model gives the conductivity of a glass, and Slack's formula a rough one for the crystal, with no scattering calculated and the anharmonicity guessed from Poisson's ratio. In our test on 51 measured crystals, with r²SCAN's elastic constants, Slack's was typically off by a factor of 2.6, either way. The ground state's own program gives the stresses. Our own scripts fit the elastic constants to them, and apply the published formulas."}, "structure": {"cell": {"a": 2.863, "c": 12.791}, "sites": [["Cr", "4f", "1/3", "2/3", 0.5843], ["Al", "2c", "1/3", "2/3", 0.25], ["C", "2a", 0, 0, 0]], "relaxed_in": "revPBE", "starting_structure": "a calculated one from the Materials Project"}, "values": {"longitudinal_sound_speed_of_a_polycrystal_in_km/s": 8.02, "shear_sound_speed_of_a_polycrystal_in_km/s": 4.92, "Debye_mean_of_the_sound_speeds_in_km/s": 5.43, "highest_sound_speed_in_any_direction_in_km/s": 8.11, "lowest_sound_speed_in_any_direction_in_km/s": 4.86, "acoustic_impedance_of_a_polycrystal_in_MRayl": 41.9, "Debye_temperature_from_the_elastic_constants_in_K": 720, "least_lattice_thermal_conductivity_at_300_K_by_Cahill's_model_in_W/(m_K)": 1.46, "lattice_thermal_conductivity_at_300_K_by_Slack's_formula_in_W/(m_K)": null}, "notes_on_the_results": {"notes": ["Sound, from the elastic constants by the DFT code's revPBE: in a polycrystal 8.02 km/s lengthwise and 4.92 in shear, from a bulk modulus of 167 GPa, a shear modulus of 127 GPa and a density of 5.23 g/cm³. Its acoustic impedance is 41.9 MRayl.", "The three waves' speeds in km/s are 7.99, 5.06 and 4.86 along a; 8.11, 4.86 and 4.86 along c. Over all directions they range from 4.86 to 8.11.", "Debye temperature: 720 K, from a mean speed of 5.43 km/s, which is over the single crystal's directions and weights the slowest waves most.", "Cahill's model gives 1.46 W/(m K) at 300 K for the conductivity that its lattice would have as a glass, which is roughly the least that it could have.", "In revPBE it is a metal, whose electrons carry and scatter heat, so Slack's estimate is left out."]}, "run_times": {"this_calculation": ["revPBE relaxation in a fixed cell for the elastic constants, 7 runs (16 atoms, 2,016 k-points, spin-polarised): from 61 s (3 steps) to 4.5 min (4 steps) on 16 vCPUs (AMD EPYC), summing to 17 min."]}}